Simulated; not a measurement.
{"formula": "Na2Ni2ZrS4", "space_group": "P-1", "property": "effective masses", "method": {"name": "r²SCAN without spin–orbit coupling or phonons, as the bare bands' conductivity masses, averaged over each edge's carriers at 300 K", "program": "The DFT code and BoltzTraP2 26.3.1", "known_error": "We have no test on magnets, whose masses depend strongly on the functional."}, "notes": ["A carrier's mass is the harmonic mean over directions.", "The distance to the next band is the least at one k-point, among the states within 0.1 eV of the edge.", "The moments are held in their order, which a real crystal may have lost at 300 K. Another order, even of nearly the same energy, can halve or double a heavy mass.", "Values are capped at 50 mₑ. A heavier mass is only rough, and the interpolation's noise can make it far too light.", "The remaining notes are on the crystal's structure and ground state.", "r²SCAN's large moments can open a gap in a chalcogenide or pnictide of Fe, Co or Ni that is really a metal, as FeSe is, though a real gap may also be over twice as wide.", "r²SCAN can choose the wrong magnetic order, or give one to a crystal that really has none."], "caution": "Some of these results are doubtful; see the notes after them.", "values": {"electron_mass_mₑ": 0.55, "electron_masses_by_direction_mₑ": {"at 3° from a": 0.33, "at 11° from the normal to the ab plane": 0.51, "at 11° from the normal to the ac plane": 2.6}, "electron_density_of_states_mass_mₑ": 0.69, "effective_density_of_conduction_states_at_300_K_per_cm3": 1.4e+19, "distance_to_the_next_conduction_band_of_its_spin_eV": 0.17, "hole_mass_mₑ": 0.82, "hole_masses_by_direction_mₑ": {"at 19° from b": 0.3, "at 4° from a": 3.5, "normal to the ab plane": "over 50"}, "hole_density_of_states_mass_mₑ": 4.4, "effective_density_of_valence_states_at_300_K_per_cm3": 2.3e+20, "distance_to_the_next_valence_band_of_its_spin_eV": 0.22}, "structure": {"cell": {"a": 3.652, "b": 7.017, "c": 7.047, "alpha": 110.46, "beta": 91.24, "gamma": 104.84}, "sites": [["Na", "2i", 0.1347, 0.267, 0.5572], ["Ni", "2i", 0.3426, 0.6278, 0.0025], ["Zr", "1a", 0, 0, 0], ["S", "2i", 0.1925, 0.4081, 0.2], ["S", "2i", 0.488, 0.9651, 0.2445]], "relaxed_in": "r²SCAN", "starting_structure": "a calculated one from the Alexandria database"}, "ground_state": {"method": "r²SCAN", "program": "dft", "energy_above_hull_meV_per_atom": 69, "magnetic_order": "antiferromagnetic"}, "notes_on_the_results": {"notes": ["Holes: 0.30 mₑ at 19° from b, 3.50 at 4° from a and 210 normal to the ab plane, with a harmonic mean of 0.82. Their density-of-states mass, with all bands and valleys, is 4.42 mₑ. At the edge's own wavevector, the next band of its spin lies 0.48 eV lower. Among the states within 0.1 eV of the edge, that vertical distance falls to about 0.22 eV.", "HSE06 puts a band edge in another valley, so the masses may differ from these.", "The gap of these bands, 0.14 eV, is well under HSE06's, 0.70, but HSE06 can overstate the gaps of such compounds, so either may be the nearer.", "The real crystal may be a metal, without these band edges.", "The magnetic cell is twice as large as the crystal's primitive cell. That folds the bands, so the next band can be the same one, brought from another wavevector.", "The remaining notes are on the crystal's structure and ground state.", "The crystal's relaxation began in space group C2/m with 9 atoms in the primitive cell, and didn't keep that symmetry.", "Against the structure on which the magnetic orders were first compared, the lowest one's relaxation strains the crystal by up to 1.3% and shifts atoms by up to 0.11 Å."]}, "run_times": {"this_property": ["r²SCAN single point with band energies, 6 runs (18 atoms, 384 k-points, spin-polarised): from 2.1 min (bands at 286 k-points) to 3.1 min (bands at 320 k-points) on 16 vCPUs (Intel Xeon), summing to 16 min.", "BoltzTraP2, band interpolation and Boltzmann transport (18 atoms, 10 bands, 615 irreducible k-points): 8 s on 4 vCPUs (AMD EPYC).", "Together these used 4.2 vCPU-hours."]}}